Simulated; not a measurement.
{"formula": "Sr2PdGa3Ge4", "space_group": "P-4m2", "property": "orbital make-up of the electronic states", "method": {"name": "r²SCAN, with Löwdin's projections of the states", "program": "our DFT code", "known_error": "In our tests on 61 crystals, our DFT code and VASP agreed within 0.05 eV on a centre and 1 point on a share nine times in ten, but another choice of orbitals often changes a share by 10 to 60% of itself, and typically moves a centre by 0.1 eV, or by 0.3 for an early metal's d and 0.7 for a metal's p."}, "notes": ["Our DFT code projects the states on free atoms' orbitals, made orthogonal by Löwdin's method, and our own script averages over energy, so counts and shares are approximate.", "A shell's centre is the mean energy of the middle 80% of its filled states, over all its element's atoms, and its marks are the means around their 10% and 90% points. Its count includes its share of the bonds, so a formally empty shell has one too.", "Energies are from the Fermi level, and states are counted down to −12 eV, or −17 for Ga 4s, Ga 4p, Ge 4s and Ge 4p. A shell may have gaps between its marks, so its centre is a mean and needn't be a level. Weight in a distant band can pull a mark far out, and the centre too.", "Densities of states are of both spins, and are converged to about 5%, except beside narrow peaks and in dips. Those at the Fermi level are averaged over about 0.1 eV, so beside a steep edge they take in its tail.", "The rest of the states lies in shells that aren't named, such as most elements' outer s, or in no orbital, as between the atoms. Most metals' empty p shells aren't projected on, so their neighbours' counts and shares take in part of that weight.", "The empty d shell of Sr is projected on for the shares, and not for the counts.", "The d shell of Sr is wide enough to take in part of the neighbours' states, so its weight at the Fermi level can be too high."], "structure": {"cell": {"a": 4.522, "c": 10.273}, "sites": [["Sr", "2g", 0, 0.5, 0.2455], ["Pd", "1a", 0, 0, 0], ["Ga", "1b", 0.5, 0.5, 0], ["Ga", "2g", 0, 0.5, 0.627], ["Ge", "1c", 0.5, 0.5, 0.5], ["Ge", "1d", 0, 0, 0.5], ["Ge", "2g", 0, 0.5, 0.8725]], "relaxed_in": "r²SCAN", "starting_structure": "a calculated one from the Alexandria database"}, "values": {"filled_shells": {"Pd 4d": {"electrons_per_atom": 9.4, "centre_eV": -3.13, "lower_mark_eV": -4.4, "upper_mark_eV": -1.6}, "Ga 4s": {"electrons_per_atom": 1.1, "centre_eV": -7.08, "lower_mark_eV": -11.0, "upper_mark_eV": -2.2}, "Ga 4p": {"electrons_per_atom": 2.2, "centre_eV": -4.34, "lower_mark_eV": -9.9, "upper_mark_eV": -1.0}, "Ge 4s": {"electrons_per_atom": 1.4, "centre_eV": -8.64, "lower_mark_eV": -11.3, "upper_mark_eV": -2.7}, "Ge 4p": {"electrons_per_atom": 2.9, "centre_eV": -3.42, "lower_mark_eV": -7.6, "upper_mark_eV": -0.8}}, "states_at_the_fermi_level_per_eV_per_atom": 0.29, "mean_states_per_eV_per_atom_in_ranges_from_the_fermi_level": {"−1.5 to 0 eV": 0.36, "−0.3 to 0 eV": 0.34, "0 to 0.3 eV": 0.32, "0 to 1.5 eV": 0.36}, "shares_at_the_fermi_level_percent": {"Ge 4p": 42, "Ga 4p": 16, "Sr 4d": 14, "Pd 4d": 8, "Ge 4s": 7, "Ga 4s": 7, "the rest": 6}, "states_at_the_fermi_level_per_eV_per_atom_of_its_element": {"Sr 4d": 0.2, "Pd 4d": 0.23, "Ga 4s": 0.065, "Ga 4p": 0.16, "Ge 4s": 0.052, "Ge 4p": 0.31}}, "ground_state": {"method": "r²SCAN", "program": "our DFT code", "energy_above_hull_meV_per_atom": 82, "magnetic_order": "none"}, "notes_on_the_results": {"notes": ["Within 1.5 eV of the Fermi level the density of states, per eV and atom and averaged over about 0.1 eV, is highest (0.54) at −1.20 eV. Within 1.5 eV of the Fermi level it is lowest (0.27) at +0.50 eV."]}, "run_times": {"this_property": ["Our DFT code, r²SCAN single point with density of states, 2 runs (10 atoms, 256 k-points, 1,575-point k-mesh for the density of states): 31 to 34 s each on 16 vCPUs (AMD EPYC).", "Of these, the runs added for the analysis of the shells (methods run: r²SCAN) used 8.3 vCPU-minutes.", "Of these, the runs added for the analysis of the Fermi level (methods run: r²SCAN) used 9.1 vCPU-minutes.", "A calculation may also rest on runs that weren't added for it."]}}